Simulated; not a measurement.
{"step": "AlBrI3* → AlBrI2* + I*", "face": "D0₂₃-ZrAl₃(110)", "about": "Part of a network of reactions for the thermal atomic layer deposition of ZrAl3 on itself. The slab was cut from the crystal at rev-vdW-DF2's lattice (a = 4.007, c = 17.296 Å), and is 8.6 Å thick, with its lowest 57% of atoms held and Al outermost. In rev-vdW-DF2 it had the lowest surface energy of 26 endings of 5 low-index faces that aren't polar, each in its smallest cell, at chemical potentials midway between those of the film's equilibria with its two neighbouring solids. In rev-vdW-DF2's tests of this slab with Cl, CO and an adatom, a finer k-mesh than the energies' moved an energy of adsorption by up to 0.03 eV (1.9%), a wider cell (where the site was the same) by 0.01 eV (0.7%), and more held layers by 0.05 eV (3.6%), where the percentages are of those energies' mean size. The film is taken to be this form of the crystal, though it may grow in another, or be amorphous.", "method": "Plane-wave PAW DFT in our DFT code. rev-vdW-DF2 made the structures and vibrations, from starts that learned potentials proposed, and r²SCAN+rVV10, optB88-vdW and RPBE are single points on those structures. optB88-vdW is close kin to rev-vdW-DF2, so their agreement shows little, and RPBE has no dispersion, so it binds large fragments too weakly. A star marks what is adsorbed. Each fragment is alone in its cell on a clean face, where a film that grows is crowded and rough. Energies are electronic, with no zero-point energy unless they say so. The slab is Al66Zr18, with its lowest 48 atoms held, in a cell of 1.47 nm² by 27.5 Å, with a dipole correction. Its k-mesh is 2×2 shifted for structures and 3×3 shifted for energies, which are extrapolated from a Gaussian smearing of 0.2 eV. Each energy had a search for lower electronic states. rev-vdW-DF2's also tested for a magnet, and the other methods have spin only where it found one. Wavenumbers are with the slab held still, so by the reduced mass the stretch of a bond to one of its atoms is too low, by up to about half where that atom is much the lighter. Reactants and products are each at their lowest found, and apart, from runs that aren't among those timed here. Atoms count as bonded within 1.22 times the sum of their covalent radii plus 0.1 Å, and hollows of different stacking aren't told apart.", "search": "The learned potential PET-MAD began 18 scans and 40 guesses with the bonds half made, and refined the lowest, which it also tried at 24 other places. Another learned potential climbed from 32 copies of the lowest tops. DFT tried 2 of the lowest paths, and a lower one may exist. Moves between sites and conformers are taken to be faster than the step. One calculator jumped between all these structures, which is the likely cause of any warning on its trajectory's energy.", "known_errors": ["Against 15 barriers of small molecules on Ru, Rh, Ir and NiAl, derived from measurements (three are those of functionals that match molecular beams, one of them RPBE), the mean absolute error was 0.41 eV (46% of the mean size) in rev-vdW-DF2, 0.50 (55%) in r²SCAN+rVV10, 0.35 (39%) in optB88-vdW and 0.16 (18%) in RPBE. On average rev-vdW-DF2 put the 7 from the gas 0.56 eV (77%) too low, the 5 splittings on the surface 0.29 eV (31%) too low and the 3 recombinations 0.28 eV (22%) too high. In rev-vdW-DF2, 29 differences between them of over 0.2 eV (0.87 on average) were 58% off, and 86% had the right sign. So rev-vdW-DF2 missed our pass mark (0.2 eV and 25%, with differences under 50% off and 85% right in sign). RPBE met it. Trends between faces are barely tested. No measured case had a halogen, a precursor or a large ligand, or was on Mo or a silicide.", "In all 26 whole reactions that were checked against tabulated enthalpies (of metal halides, carbonyls and RuO₄), all four methods put the way from the gaseous precursor to the film too far uphill, by a mean 1.6 to 1.9 eV a molecule (47% to 57% of the mean size). Their spread doesn't show this error, and how it's shared among the steps is unknown.", "A random 162 steps were searched again on PET-MAD alone, about three times as hard and from another seed. In rev-vdW-DF2 its top was over 0.1 eV lower (about 14% of a typical barrier) in 24, and that much higher in 11. Only 10 of the lower ones were converged saddles that lead to the products, and those were at most 0.5 eV lower.", "As a test of the program alone, VASP made r²SCAN+rVV10 single points on the same structures for 1099 steps of smaller fragments without spin. Its barriers differed from our DFT code's by a mean 0.004 eV (0.6% of their mean size), and by at most 0.03."], "outcome": "On the lowest proposed path DFT found no saddle, and its start relaxed straight to the products. The top is no stationary point: DFT relaxed it with its reacting coordinates held where PET-MAD's path was highest, and with springs on any other bond within the adsorbate that was about to part.", "top_above_the_reactants_eV": {"r²SCAN+rVV10": 0.22, "optB88-vdW": 0.13, "RPBE": 0.4}, "reaction_energy_eV": {"rev-vdW-DF2": -1.36, "r²SCAN+rVV10": -1.4, "optB88-vdW": -1.21, "RPBE": -1.18, "range": "0.22 eV, 17% of their mean size (0.19 eV without RPBE)", "signs": "agree"}, "rates": {"about": "By transition-state theory, at kT/h over the highest in free energy of the top and the two sides, with no tunnelling, diffusion or count of equivalent paths. Where two fragments meet, a constant is per site, and is to be multiplied by both coverages. The adsorbate's atoms vibrate harmonically on a rigid slab, with imaginary modes and those under 50 cm⁻¹ raised to that, which understates the entropy of what is loosely bound.", "°C": [200, 300, 400], "forward": {"rev-vdW-DF2_zero_point_change_to_the_top_eV": -0.02, "rev-vdW-DF2_prefactor_over_the_top_at_300_°C_per_s": "6.5e+12", "log10_rate_constant_per_s": {"rev-vdW-DF2": [12.6, 12.7, 12.7], "r²SCAN+rVV10": [10.6, 11.0, 11.3], "optB88-vdW": [11.6, 11.9, 12.0], "RPBE": [8.7, 9.5, 10.0], "range": [3.9, 3.2, 2.7], "range_without_RPBE": [2.0, 1.7, 1.4]}}, "backward": {"rev-vdW-DF2_zero_point_change_to_the_top_eV": -0.01, "rev-vdW-DF2_prefactor_over_the_top_at_300_°C_per_s": "6.6e+12", "log10_rate_constant_per_s": {"rev-vdW-DF2": [-2.0, 0.6, 2.4], "r²SCAN+rVV10": [-4.4, -1.4, 0.7], "optB88-vdW": [-1.4, 1.1, 2.9], "RPBE": [-4.0, -1.0, 1.0], "range": [3.0, 2.5, 2.2], "range_without_RPBE": [3.0, 2.5, 2.2]}}}, "in_rev-vdW-DF2": {"apart": {"AlBrI3*": "I to 1 Al (×3)", "AlBrI2*": "Al to 4 Al and 1 Zr; Br to 1 Al; I to 1 Al (×2)", "I*": "I to 2 Al"}, "along_the_path": {"top": {"eV_against_the_top_on_the_structures_mesh": 0.0, "parting_Al1–I4_Å": 3.22, "bonded": "Al to 1 Al; I to 2 Al and 1 Zr (×2); I to 1 Al"}, "after": {"eV_against_the_top_on_the_structures_mesh": -0.02, "parting_Al1–I4_Å": 3.61, "bonded": "Al to 1 Al; I to 2 Al and 1 Zr (×2); I to 1 Al"}}, "at_the_top": {"bonds_to_the_slab_Å": {"Al1–Al(s)": [2.55], "I3–Al(s)": [2.8, 2.91], "I3–Zr(s)": [3.3], "I4–Al(s)": [2.83, 2.95], "I4–Zr(s)": [3.29], "I5–Al(s)": [2.88]}, "own_bonds_Å": {"Al1–Br2": 2.3, "Al1–I3": 3.12, "Al1–I4": 3.22, "Al1–I5": 2.7}, "bader_charge_e": -1.86, "bader_charges_e": {"Al1": 0.96, "Br2": -0.77, "I3": -0.68, "I4": -0.66, "I5": -0.71}, "work_function_eV": {"clean": 4.21, "with_it": 4.67}, "d_band_centre_of_the_bonded_atoms_when_clean_eV": 1.24, "largest_move_of_a_slab_atom_Å": 0.17, "wavenumbers_cm-1": "21 26 33 34 49 51 56 59 66 67 92 108 109 247 411", "structure_Å": "Al1 0.00 0.00 2.30; Br2 0.45 1.00 4.33; I3 -2.81 1.28 1.83; I4 3.08 -0.83 1.82; I5 -1.32 -2.33 2.64; Al(s) 0.20 0.24 -0.23; Zr(s) -2.44 0.76 -1.40; Al(s) -2.93 3.39 0.00; Al(s) -5.05 1.23 -0.02; Zr(s) 2.79 -0.39 -1.43; Al(s) 5.39 -0.88 -0.01; Al(s) 3.27 -3.00 0.02; Al(s) -1.80 -1.91 -0.17"}}, "notes": ["Another path has a saddle in rev-vdW-DF2, at +0.65 eV from this top."], "run_times": ["a search for a fragment's poses with the learned potential PET-MAD (89 atoms): 636 s on 16 vCPUs (Intel Xeon).", "a search for a step's saddles with the learned potential PET-MAD (89 atoms): 1,148 s on 16 vCPUs (AMD EPYC).", "rev-vdW-DF2 search for a saddle and its ends in our DFT code, with the learned potential PET-MAD choosing the steps, 2 runs (89 atoms): 161 to 1,470 s each on 16 vCPUs (Intel Xeon).", "rev-vdW-DF2 relaxation of a slab in our DFT code (84 atoms): 34 s on 16 vCPUs (Intel Xeon).", "rev-vdW-DF2 single point on a slab in our DFT code, with a search for lower electronic states, 3 runs (84 to 89 atoms): 20 to 343 s each on 16 vCPUs (AMD EPYC, Intel Xeon).", "r²SCAN+rVV10 single point on a slab in our DFT code, with a search for lower electronic states, 2 runs (84 to 89 atoms): 112 to 172 s each on 16 vCPUs (AMD EPYC).", "optB88-vdW single point on a slab in our DFT code, with a search for lower electronic states, 2 runs (84 to 89 atoms): 48 to 71 s each on 16 vCPUs (AMD EPYC).", "RPBE single point on a slab in our DFT code, with a search for lower electronic states, 2 runs (84 to 89 atoms): 27 to 30 s each on 16 vCPUs (AMD EPYC).", "searches for saddles and their ends with a learned potential, and not DFT (89 atoms): 28 s on one shared H100.", "rev-vdW-DF2 force constants of an adsorbate by finite differences in our DFT code (89 atoms): 406 s on 16 vCPUs (AMD EPYC)."]}